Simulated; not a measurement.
{"formula": "Ba2MgAu", "space_group": "Amm2", "property": "plasma frequency and Fermi velocity", "method": {"name": "r²SCAN", "program": "The DFT code and BoltzTraP2 26.3.1", "known_error": "In our tests on 28 metals, its plasma frequencies missed the measured ones by 13% in the median and were mostly too high, most of all in the magnets Fe and FeSn, at 1.7 and 2.6 times the measured."}, "notes": ["BoltzTraP2 interpolated the bands from 234 irreducible k-points. The sums over the Fermi surface are at 300 K, without spin–orbit coupling. The plasma frequency is Drude's, unscreened. All electrons are taken to have one mean free path λ, which isn't calculated. Correlations that make electrons heavier are left out."], "caution": "The crystal's structure or ground state is in some doubt; see the notes after the results.", "values": {"plasma_frequency_eV": 2.83, "rms_fermi_velocity_1e5_m_per_s": 3.99, "resistivity_times_mean_free_path_1e-16_ohm_m2": 25.9, "lowest_plasma_frequency_eV": 2.26, "highest_plasma_frequency_eV": 3.18, "resistivity_times_mean_free_path_along_best_axis_1e-16_ohm_m2": 21.3, "resistivity_times_mean_free_path_along_worst_axis_1e-16_ohm_m2": 39.7}, "structure": {"cell": {"a": 4.835, "b": 5.009, "c": 12.724}, "sites": [["Ba", "2a", 0, 0, 0], ["Ba", "2b", 0.5, 0, 0.2863], ["Mg", "2a", 0, 0, 0.6962], ["Au", "2b", 0.5, 0, 0.5881]], "relaxed_in": "r²SCAN", "starting_structure": "a calculated one from the Alexandria database"}, "ground_state": {"method": "r²SCAN", "program": "dft", "energy_above_hull_meV_per_atom": 68, "magnetic_order": "none"}, "notes_on_the_results": {"notes": ["The plasma frequency is 3.18 eV along a, 2.98 along b and 2.26 along c, with a root mean square of 2.83. On their own k-mesh, these sums have 0.74 states per eV and atom at the Fermi level.", "The resistivity times λ is 21.3 × 10⁻¹⁶ Ω m² along a, 22.9 along b and 39.7 along c, with a harmonic mean of 25.9.", "The remaining notes are on the crystal's structure and ground state.", "Another structure of this formula, one from Alexandria in space group R3m, lies 25 meV per atom below the crystal."]}, "run_times": {"this_property": ["r²SCAN single point with band energies, 3 runs (4 atoms, 270 k-points): from 10 s (bands at 92 k-points) to 25 s (bands at 234 k-points) on 4 vCPUs, summing to 58 s.", "BoltzTraP2, band interpolation and Boltzmann transport, 2 runs (4 atoms, 4 bands): 3 s (92 irreducible k-points) and 3 s (234 irreducible k-points) on 4 vCPUs (Intel Xeon).", "Together these used 4.3 vCPU-minutes."]}}